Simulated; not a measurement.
{"formula": "NiIr4", "space_group": "R-3m", "property": "electron–phonon coupling and superconductivity", "method": {"name": "An attempt at harmonic phonons and their coupling to the electrons by linear response in r²SCAN, without spin–orbit coupling, and then at the isotropic Eliashberg equations, with an assumed μ* of 0.13, the conventional value (arXiv:cond-mat/9604124), which we take at the phonons' root mean square energy", "program": "dft", "known_error": "In our tests on 39 superconductors it gave 0.3 to 5.5 times the measured transition temperature, and typically 1.3 times, on 20 its λ was typically 1.5 times the value inferred from experiment, and a few metals that hardly superconduct, or don't, got transitions of up to 12 K."}, "notes": ["Spin fluctuations are left out, and if they are strong here they would lower the transition, or remove it. Spin–orbit coupling is left out, which may matter with Ir.", "The remaining notes are on the crystal's structure and ground state.", "Another structure of this formula, one from Alexandria in space group I4/m, lies 12 meV per atom below the crystal.", "r²SCAN can give a metal moments that are too large, or that the real one lacks, and can choose the wrong order."], "caution": "Some of these results are doubtful; see the notes after them.", "values": {"electron_phonon_coupling_lambda": null, "superconducting_temperature_K": null}, "structure": {"cell": {"a": 2.699, "c": 32.373}, "sites": [["Ni", "3a", 0, 0, 0], ["Ir", "6c", 0, 0, 0.201], ["Ir", "6c", 0, 0, 0.3969]], "relaxed_in": "r²SCAN", "starting_structure": "a calculated one from the Alexandria database"}, "ground_state": {"method": "r²SCAN", "program": "dft", "energy_above_hull_meV_per_atom": 28, "magnetic_order": "ferromagnetic", "kind_of_order_is_decided_in_this_method": false}, "notes_on_the_results": {"notes": ["No value is given. The ground state has moments, which a run in PBEsol didn't keep, and this calculation is of the crystal without them.", "The run's numbers follow all the same. They may be far off.", "The DFT code relaxed the crystal again in r²SCAN, where its volume is 0.4% smaller. Linear response gave its harmonic phonons and their coupling to the electrons, on a mesh that stands for a supercell 13 Å wide. The electrons' smearing of 0.4 eV, with which the phonons were calculated, can hide a weak charge-density wave. For the sums over the Fermi surface, the phonons and their coupling were interpolated onto a much denser mesh.", "Coupling: λ = 0.43, with 1.07 states per eV per atom at r²SCAN's Fermi level. The phonons that couple have a logarithmic mean of 18.1 meV and a root mean square of 19.2 meV, so λ⟨ω²⟩ = 158 meV². That product goes inversely as the mass of the atoms that move, so it weighs light atoms most, and compares the strength of scattering only between crystals of like masses. The highest phonon is 32.7 meV.", "Phonons under 18.0 meV give half of λ. By wavevector, the 40% of the zone that couples most strongly gives half. The three lowest of the 15 branches give 24%. By the atoms that move, Ni gives 0.08 and Ir gives 0.35.", "Transition: the isotropic Eliashberg equations give 0.59 K with an assumed repulsion of μ* = 0.13 at the phonons' root mean square energy, 1.2 K with 0.10 and 0.22 K with 0.16. McMillan's formula gives 0.65 K, and Allen and Dynes's 0.66 K.", "The anisotropic equations, which let the gap vary over the Fermi surface as it can in a clean crystal, and follow the density of states away from the Fermi level, give 0.69 K. At a quarter of that temperature, the middle 90% of the states at the Fermi level have gaps of 0.068 to 0.127 meV, a spread of 59% of their mean. With a transition under 1 K, that spread is unsure, and isn't among the values.", "The coupling makes the electrons 1 + λ = 1.43 times as heavy, and with that their heat capacity over the temperature is γ = 18.00 mJ/(mol K²) per formula unit. The bands alone give a plasma energy of E = 8.5 eV and a Fermi speed of v = 0.59 × 10⁶ m/s, in the mean over directions. Without defects, the London penetration depth is then ħc√(1 + λ)/E = 28 nm. Mitrović's fit gives a superconducting gap of Δ = 0.0894 meV for the isotropic transition, and so a coherence length of ħv/(πΔ(1 + λ)) = 968 nm.", "With an eighth of the points on the mesh for the Fermi surface, λ comes out 1% lower, and the transition within 0.1 K. The full mesh's density of states is within 3% of the converged one. The phonons' own mesh wasn't refined. The phonons were calculated directly at none of the wavevectors that would double the primitive cell, so an instability there could be missed.", "The remaining notes are on the crystal's structure and ground state.", "The magnetic order is undecided, since the lowest states are too close to rank with confidence."]}, "run_times": {"this_property": ["r²SCAN single point, 2 runs (5 atoms): 7 s (169 k-points) and 22 s (1,568 k-points) on 4 vCPUs (Intel Xeon).", "r²SCAN relaxation (5 atoms, 675 k-points, 5 steps): 21 s on 4 vCPUs (Intel Xeon).", "r²SCAN DFPT electron–phonon coupling with its ground state, Boltzmann resistivity and Eliashberg equations (5 atoms, 675 k-points, 25-point q-mesh, 5,400-point fine k- and q-mesh): 32 min on 60 vCPUs (Intel Xeon).", "Together these used 32 vCPU-hours."]}}